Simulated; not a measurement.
{"material": "amorphous Hf₅₀Y₃₉Si₁₁ oxynitride with 13% N", "nominal_atomic_percent": {"Hf": 18.55, "N": 8.18, "O": 54.72, "Si": 4.08, "Y": 14.47}, "how_its_cells_were_made": "The learned potential PET-MAD-S 1.6 cooled 6 melts of about 97 atoms (starting temperature 4300 to 4500 K) at 94 to 99 K/ps, with its pressure corrected to DFT's, to 45% of their starting temperature, and then to 300 K in a few ps. VASP, in r²SCAN+rVV10 without spin, then relaxed each glass's atoms and volume at 0 K. Springs kept the hot anions from pairing. So fast a quench leaves more disorder than a real glass has, and the composition may really crystallise or unmix.", "cell": "Number 5 of 6. One cell's values scatter about the glass's.", "atoms_in_the_cell": {"Hf": 18, "N": 8, "O": 53, "Si": 4, "Y": 14}, "structure": {"method": "A learned potential's quench, last relaxed in r²SCAN+rVV10 by our DFT code.", "cubic_cell_side_angstrom": 10.873, "positions_angstrom": {"Hf": [[9.5, 0.41, 2.9], [0.85, 1.3, 9.84], [3.65, 5.84, 1.05], [1.71, 6.6, 8.2], [10.38, 4.24, 9.35], [7.7, 2.7, 5.33], [1.47, 6.18, 4.17], [1.64, 3.58, 6.83], [1.84, 0.34, 5.26], [1.43, 9.63, 7.92], [0.44, 6.98, 1.04], [8.75, 5.42, 3.5], [9.48, 5.58, 6.72], [3.53, 8.45, 10.29], [7.19, 8.9, 2.99], [2.02, 9.56, 2.24], [6.56, 3.68, 1.79], [3.47, 2.03, 1.11]], "N": [[1.68, 4.17, 4.82], [5.38, 5.34, 1.93], [0.38, 5.05, 7.62], [5.04, 9.77, 10.0], [8.63, 4.81, 8.51], [7.4, 2.25, 0.37], [3.0, 10.43, 6.69], [9.88, 2.36, 10.0]], "O": [[8.98, 4.29, 5.29], [7.48, 6.96, 3.83], [4.44, 1.7, 10.28], [0.1, 5.07, 0.12], [9.39, 0.27, 0.8], [8.28, 2.12, 7.12], [3.19, 8.14, 1.41], [8.73, 9.72, 5.72], [3.01, 8.22, 8.26], [2.91, 9.78, 4.1], [3.45, 6.63, 4.18], [2.31, 10.7, 9.43], [8.09, 6.94, 6.77], [3.5, 2.68, 6.89], [5.81, 1.74, 5.37], [6.65, 8.54, 1.22], [10.22, 6.5, 4.96], [9.68, 2.41, 2.0], [9.44, 7.39, 0.42], [3.58, 0.07, 1.78], [0.73, 1.79, 6.33], [7.14, 3.91, 3.68], [0.44, 9.99, 6.15], [3.24, 4.04, 0.21], [6.95, 7.79, 9.16], [5.7, 9.22, 4.4], [10.53, 5.53, 2.69], [4.66, 6.85, 10.43], [0.74, 9.11, 0.64], [3.03, 5.11, 7.82], [2.81, 3.37, 2.56], [0.91, 7.95, 3.05], [5.38, 7.03, 6.25], [1.65, 7.33, 6.05], [4.39, 3.77, 4.8], [5.56, 2.29, 7.89], [7.66, 10.25, 9.82], [8.96, 1.38, 4.57], [10.66, 10.78, 8.7], [1.92, 5.76, 2.09], [1.93, 6.81, 10.31], [9.15, 9.28, 3.0], [6.01, 4.59, 9.61], [3.06, 1.66, 4.35], [1.45, 1.74, 0.8], [1.5, 2.87, 8.89], [0.22, 8.08, 8.52], [7.02, 0.05, 2.71], [5.25, 2.07, 2.15], [6.12, 9.91, 7.67], [8.08, 5.06, 1.56], [0.5, 10.81, 3.44], [6.18, 4.17, 6.37]], "Si": [[5.06, 2.9, 6.31], [6.46, 9.34, 9.19], [9.05, 1.89, 0.53], [2.96, 3.29, 4.16]], "Y": [[6.97, 8.65, 6.17], [5.41, 5.7, 4.37], [9.69, 9.25, 10.24], [10.38, 8.63, 4.75], [6.2, 0.29, 0.62], [6.97, 6.58, 0.32], [6.47, 5.94, 7.9], [4.05, 3.68, 9.13], [4.88, 0.37, 3.76], [0.72, 3.78, 1.77], [7.42, 2.92, 9.02], [3.63, 8.3, 5.71], [9.67, 0.55, 6.72], [4.34, 0.38, 8.32]]}}, "density": {"method": "The volume that VASP's r²SCAN+rVV10 gave after the learned potential's quench.", "known_error": "It was 4% from the measured density (root mean square) in 45 oxide glasses and dense films.", "g_per_cm3": 7.14}, "thermal_conductivity": {"method": "Calculated by the harmonic theory of Allen and Feldman, in r²SCAN+rVV10 without spin, by our plane-wave PAW DFT code. That relaxed the cell's atoms again at its volume, to 0.003 eV/Å, and found its force constants by perturbation theory, at 500 eV and Γ. They were interpolated to 4×4×4 wavevectors, with the long-ranged forces of the Born charges. A mode's diffusivity sums its couplings to the others by the heat flux, and we gave that sum's delta function a Gaussian's standard deviation of 1.1 meV, which is four spacings of the lower half of the modes. The modes have Bose–Einstein statistics, and the structure is frozen at every temperature. Anharmonicity, the long free paths of sound waves, any electrons' heat and a film's interfaces are left out.", "known_error": "It usually reads low, and it failed its check on films. For about 55 bulk oxide glasses at room temperature, it gave a median 0.8 of the measured value, and 0.65 to 1.1 for eight in ten. About a quarter of those were measured as diffusivities, which we multiplied by our own heat capacities. For 19 oxide and nitride films the median was 0.8 too, but that range was 0.5 to 1.6, and it predicted the changes between one laboratory's films no better than assuming none. In–Zn and In–Ga–Zn oxides read 0.45 to 0.75, and no oxide of Hf or Zr could be checked. Other temperatures are nearly unchecked, and the cold values can be much lower still, as Si₃N₄'s was at 100 K.", "at_300_k_w_per_m_k": 0.766, "along_x_y_and_z_at_300_k_w_per_m_k": [0.728, 0.781, 0.789], "by_temperature_w_per_m_k": {"100 K": 0.405, "150 K": 0.544, "200 K": 0.644, "250 K": 0.716, "300 K": 0.766, "400 K": 0.829, "500 K": 0.863, "600 K": 0.884}}, "dielectric_response": {"method": "Perturbation theory in r²SCAN+rVV10 by our DFT code, on a shifted 2×2×2 mesh, with the ions' part from the harmonic modes at Γ. One soft mode can dominate that part in a cell.", "known_error": "These weren't themselves checked against measurements. In 356 oxide cells both constants were a median 2% above those of a method in VASP, whose static constant erred by about 25% against measured oxides. That one was 1.6 to 1.8 times too high for five of nine films with much La or Zr, and only 0.4 to 0.6 of the four highest measured constants, those of Nb₂O₅, SrTa₂O₆, LaLuO₃ and a bismuth borate.", "electronic_dielectric_constant": 4.24, "static_dielectric_constant": 19.3, "mean_born_charges_e": {"Hf": 4.72, "N": -2.92, "O": -2.43, "Si": 3.35, "Y": 3.83}}, "run_times": ["r²SCAN+rVV10 relaxation, perturbation theory with a field and Allen–Feldman sums in our DFT code (97 atoms): 694 s on 16 vCPUs (AMD EPYC)."]}